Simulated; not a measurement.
{"series": "Core levels after adsorption of the compounds MI4 on Ru(0001), with a quarter layer of O in hcp hollows (2×2)", "what_changes": "the central atom M", "about": "These values are gathered from the members' own records, and the series may have further members that aren't given here. A pair of members is compared in the methods that have both. The methods disagree on it if two put it in opposite orders, each by more than any stated margin, and it's otherwise too close to tell if one is within that margin. Signs are counted likewise. A percentage is null where the mean size is within the margin. Agreement between methods doesn't show that they're right.", "quantities": [{"quantity": "shift of the named atom's line from the free molecule's, in eV", "methods_and_checks": ["Plane-wave PAW DFT in VASP 6.6.1, as the difference of total energies with and without a core hole, corrected on a surface for the hole's periodic images. Each functional takes the same structure, which r²SCAN+rVV10 in our DFT code relaxed, mostly from a learned potential's proposal. Each element's binding energies are tied to one measured line, so the functionals' agreement on their size shows little, and it's their changes between members that test them. The runs have a frozen core, and on our test molecules r²SCAN's 2p shifts of Al, Si, P and S were on average 6 to 7% larger than all-electron PySCF's, by up to 0.6 eV, and some metals' were off by as large a share or more. A small shift whose initial- and final-state parts nearly cancel can be off by a larger one. A member with unlike atoms of an element gives the sort that its note names. Unless the quantity names an element, that atom can be of another element from one member to the next, as the one that binds comes first. Outside metals each face has its own zero, its vacuum level, so a change of binding energy between faces includes that of their potentials, and spectra wouldn't show it as it stands. Members can differ in their site and coverage, and their own records have the known errors."], "members": [{"member": "SiI4", "note": "2p3/2 of Si in SiI4, bonded to 4 I, and to O of the surface; counted from free SiI4's Si bonded to 4 I; its sort is unchecked against measurements", "r²SCAN": -2.26, "RPBE": -2.27, "PBEsol": -2.11}, {"member": "TiI4", "note": "The runs have no spin, and for such a Ti cases with and without spin compare poorly.", "RPBE": -2.91, "PBEsol": -2.69}, {"member": "HfI4", "note": "4f7/2 of Hf in HfI4, bonded to 4 I, and to O and 2 Ru of the surface; counted from free HfI4's Hf bonded to 4 I; its own record has a doubt; its sort is unchecked against measurements", "r²SCAN": -2.49, "RPBE": -2.48, "PBEsol": -2.31}]}, {"quantity": "I 3d5/2 binding energy from the Fermi level, in eV", "methods_and_checks": ["Plane-wave PAW DFT in VASP 6.6.1, as the difference of total energies with and without a core hole, corrected on a surface for the hole's periodic images. Each functional takes the same structure, which r²SCAN+rVV10 in our DFT code relaxed, mostly from a learned potential's proposal. Each element's binding energies are tied to one measured line, so the functionals' agreement on their size shows little, and it's their changes between members that test them. The runs have a frozen core, and on our test molecules r²SCAN's 2p shifts of Al, Si, P and S were on average 6 to 7% larger than all-electron PySCF's, by up to 0.6 eV, and some metals' were off by as large a share or more. A small shift whose initial- and final-state parts nearly cancel can be off by a larger one. A member with unlike atoms of an element gives the sort that its note names. Unless the quantity names an element, that atom can be of another element from one member to the next, as the one that binds comes first. Outside metals each face has its own zero, its vacuum level, so a change of binding energy between faces includes that of their potentials, and spectra wouldn't show it as it stands. Members can differ in their site and coverage, and their own records have the known errors."], "members": [{"member": "SiI4", "note": "3d5/2 of I in SiI4, bonded to Si, and to Ru of the surface; its sort is unchecked against measurements", "r²SCAN": 619.7, "RPBE": 619.73, "PBEsol": 619.73}, {"member": "TiI4", "note": "", "r²SCAN": 619.92, "RPBE": 619.99, "PBEsol": 620.01}, {"member": "HfI4", "note": "3d5/2 of I in HfI4, bonded to Hf, and to 3 Ru of the surface; its own record has a doubt; its sort is unchecked against measurements", "r²SCAN": 620.01, "RPBE": 620.08, "PBEsol": 620.08}], "agreement": {"margin": 0.1, "all methods": {"on_each_member's_sign": {"agree": 3, "disagree": 0}, "on_each_pair's_order": {"agree": 2, "disagree": 0, "too_close_to_tell": 1}}, "RPBE against r²SCAN": {"on_each_member's_sign": {"agree": 3, "disagree": 0}, "on_each_pair's_order": {"agree": 2, "disagree": 0, "too_close_to_tell": 1}, "mean_difference": 0.0567, "mean_absolute_difference_as_percent_of_the_mean_size": 0.0, "mean_absolute_difference_in_changes_between_members_as_percent_of_their_mean_size": 12.9}, "PBEsol against r²SCAN": {"on_each_member's_sign": {"agree": 3, "disagree": 0}, "on_each_pair's_order": {"agree": 2, "disagree": 0, "too_close_to_tell": 1}, "mean_difference": 0.0633, "mean_absolute_difference_as_percent_of_the_mean_size": 0.0, "mean_absolute_difference_in_changes_between_members_as_percent_of_their_mean_size": 19.4}}}, {"quantity": "shift from the substrate's own line, of a surface atom that the species has changed, in eV", "methods_and_checks": ["Plane-wave PAW DFT in VASP 6.6.1, as the difference of total energies with and without a core hole, corrected on a surface for the hole's periodic images. Each functional takes the same structure, which r²SCAN+rVV10 in our DFT code relaxed, mostly from a learned potential's proposal. Each element's binding energies are tied to one measured line, so the functionals' agreement on their size shows little, and it's their changes between members that test them. The runs have a frozen core, and on our test molecules r²SCAN's 2p shifts of Al, Si, P and S were on average 6 to 7% larger than all-electron PySCF's, by up to 0.6 eV, and some metals' were off by as large a share or more. A small shift whose initial- and final-state parts nearly cancel can be off by a larger one. A member with unlike atoms of an element gives the sort that its note names. Unless the quantity names an element, that atom can be of another element from one member to the next, as the one that binds comes first. Outside metals each face has its own zero, its vacuum level, so a change of binding energy between faces includes that of their potentials, and spectra wouldn't show it as it stands. Members can differ in their site and coverage, and their own records have the known errors."], "members": [{"member": "SiI4", "note": "3d5/2 of surface Ru bonded to 9 Ru, and to I of the species; its sort is unchecked against measurements", "r²SCAN": -0.37, "RPBE": -0.33, "PBEsol": -0.31}, {"member": "TiI4", "note": "3d5/2 of surface Ru bonded to 9 Ru, and to I of the species; its own record has a doubt; its sort is unchecked against measurements", "r²SCAN": -0.44, "RPBE": -0.4, "PBEsol": -0.38}, {"member": "HfI4", "note": "3d5/2 of surface Ru bonded to 9 Ru, and to I of the species; its own record has a doubt; its sort is unchecked against measurements", "r²SCAN": -0.43, "RPBE": -0.4, "PBEsol": -0.37}], "agreement": {"margin": 0.1, "all methods": {"on_each_member's_sign": {"agree": 3, "disagree": 0}, "on_each_pair's_order": {"agree": 0, "disagree": 0, "too_close_to_tell": 3}}, "RPBE against r²SCAN": {"on_each_member's_sign": {"agree": 3, "disagree": 0}, "on_each_pair's_order": {"agree": 0, "disagree": 0, "too_close_to_tell": 3}, "mean_difference": 0.0367, "mean_absolute_difference_as_percent_of_the_mean_size": 8.9, "mean_absolute_difference_in_changes_between_members_as_percent_of_their_mean_size": null}, "PBEsol against r²SCAN": {"on_each_member's_sign": {"agree": 3, "disagree": 0}, "on_each_pair's_order": {"agree": 0, "disagree": 0, "too_close_to_tell": 3}, "mean_difference": 0.06, "mean_absolute_difference_as_percent_of_the_mean_size": 14.5, "mean_absolute_difference_in_changes_between_members_as_percent_of_their_mean_size": null}}}]}